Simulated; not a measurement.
{"formula": "BaSrRhO4", "space_group": "I4mm", "property": "relaxed structure and formation energy", "method": {"name": "r²SCAN", "program": "dft", "known_error": "On oxides and halides in our tests, it missed measured formation enthalpies by 0.07 eV per atom and volumes by 1% on average. Its competing phases and elements may have used any of our builds. Put on one zero, their energies agreed within 0.13 meV per atom in nine of ten, but about one magnetic run in fifty ended in another state."}, "notes": ["A learned potential took the relaxation's first steps, and DFT finished it. No distortion of lower symmetry was looked for, except any that an order of spins or orbitals brings, so the crystal may be unstable against one.", "The hull is built from a list of measured and predicted phases of these elements, in the same method. Most of those were relaxed by a learned potential and then loosely by DFT, which in a few left the potential's cell as it was.", "In our tests the cohesive energies of 22 transition metals missed by 0.4 eV per atom on average, and a compound carries its elements' errors in proportion.", "The states at the Fermi level are averaged over about 0.1 eV.", "A label such as O1 counts that element's sites, in the structure's order.", "The formation energy is relative to bcc Ba, fcc Sr (ferromagnetic in r²SCAN, unlike the real metal; the moments lower that metal by about 8 meV per Sr atom), fcc Rh and O₂ molecules.", "Our list of phases has no other structure of this formula, so none was compared.", "Without a U, r²SCAN can turn an insulating oxide or halide with moments into a metal.", "The calculation leaves out spin–orbit coupling, which is strong on Rh, and can change or remove the moments, and with them the order and any gap.", "r²SCAN can give a metal moments that are too large, or that the real one lacks, and can choose the wrong order."], "caution": "Some of these results are doubtful; see the notes after them.", "values": {"formation_energy_eV_per_atom": -2.169, "energy_above_hull_meV_per_atom": 32, "cohesive_energy_eV_per_atom": 5.12, "band_gap_eV": 0.0, "states_at_fermi_level_per_eV_per_atom": 0.34, "unenhanced_sommerfeld_coefficient_mJ_per_K2_per_mol_of_atoms": 0.81, "density_g_per_cm3": 6.43, "volume_Å3_per_atom": 14.45, "magnetic_order": "ferromagnetic", "kind_of_order_is_decided_in_this_method": false, "net_moment_μB_per_formula_unit": 1.07, "dimensions_of_bonding": 3, "is_polar": true, "nearest_neighbours_Å": {"Rh–O": 1.97, "Ba–O": 2.55, "Sr–O": 2.57}, "neighbours": {"Ba": "9 O (1 at 2.55, 4 at 2.79 and 4 at 2.82 Å)", "Sr": "9 O (1 at 2.57, 4 at 2.64 and 4 at 2.80 Å)", "Rh": "6 O (4 at 1.97, 1 at 2.03 and 1 at 2.08 Å) [RhO₆ octahedron]", "O1": "1 Rh at 2.08 Å, 1 Sr at 2.57 Å and 4 Ba at 2.79 Å", "O2": "1 Rh at 2.03 Å, 1 Ba at 2.55 Å and 4 Sr at 2.80 Å", "O3": "2 Rh at 1.97 Å (174° apart), 2 Sr at 2.64 Å and 2 Ba at 2.82 Å"}, "shortest_distances_of_other_pairs_Å": {"Sr–Rh": 3.35, "Ba–Rh": 3.38, "Ba–Sr": 3.77, "Ba–Ba": 3.94, "Sr–Sr": 3.94, "Rh–Rh": 3.94}, "lowest_mixture_of_other_formulas": [{"formula": "Ba6Rh5O16", "space_group": "Cmce", "share_of_atoms": 0.482, "formation_energy_eV_per_atom": -1.955, "structure_is_by_analogy": true}, {"formula": "BaSr2RhO5", "space_group": "Immm", "share_of_atoms": 0.321, "formation_energy_eV_per_atom": -2.38, "structure_is_from": "Alexandria"}, {"formula": "Sr4RhO6", "space_group": "R-3c", "share_of_atoms": 0.196, "formation_energy_eV_per_atom": -2.512, "structure_is_from": "the Materials Project"}], "energy_above_that_mixture_meV_per_atom": 32}, "structure": {"cell": {"a": 3.945, "c": 13.002}, "sites": [["Ba", "2a", 0, 0, 0], ["Sr", "2a", 0, 0, 0.2898], ["Rh", "2a", 0, 0, 0.6474], ["O", "2a", 0, 0, 0.4875], ["O", "2a", 0, 0, 0.8039], ["O", "4b", 0, 0.5, 0.1552]], "relaxed_in": "r²SCAN", "before_relaxation": {"source": "a calculated one from the Alexandria database", "space_group": "I4mm", "cell": {"a": 4.005, "c": 13.128}, "sites": [["Ba", "2a", 0, 0, 0], ["Sr", "2a", 0, 0, 0.289], ["Rh", "2a", 0, 0, 0.6469], ["O", "2a", 0, 0, 0.4866], ["O", "2a", 0, 0, 0.8045], ["O", "4b", 0, 0.5, 0.1562]]}}, "notes_on_the_results": {"notes": ["Through its 9 O, Ba shares faces with 4 Ba, 1 Sr and 4 Rh, edges with 4 Sr, and corners with 4 Ba, 4 Sr and 1 Rh. Through its 9 O, Sr shares faces with 1 Ba, 4 Sr and 4 Rh, edges with 4 Ba, and corners with 4 Ba, 4 Sr and 1 Rh. Through its 6 O, Rh shares faces with 4 Ba and 4 Sr, and corners with 1 Ba, 1 Sr and 4 Rh (Rh–O–Rh 174°).", "The magnetic order is undecided, since the lowest states are too close to rank with confidence."]}, "run_times": {"relaxation_and_ground_state": ["The learned potential PET-MAD, first guess at the structure, which DFT may not use (7 atoms): 10 s on 4 vCPUs (Intel Xeon).", "r²SCAN single point, 15 runs: from 8 s (7 atoms, 243 k-points, light settings) to 62 s (7 atoms, 972 k-points, spin-polarised) on 4 vCPUs (Intel Xeon), summing to 7.0 min.", "r²SCAN single point, 5 runs (spin-polarised): from 17 s (28 atoms, 128 k-points, light settings) to 4.7 min (28 atoms, 400 k-points) on 16 vCPUs, summing to 6.5 min.", "r²SCAN relaxation, 6 runs (spin-polarised): from 7 s (7 atoms, 400 k-points, 6 steps) to 2.8 min (28 atoms, 400 k-points, 5 steps) on 16 vCPUs, summing to 6.4 min.", "r²SCAN single point with band energies (7 atoms, 1,600 k-points, bands at 210 k-points, spin-polarised): 41 s on 16 vCPUs (Intel Xeon).", "Together these used 4.1 vCPU-hours."]}}